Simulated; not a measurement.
{"formula": "InMoO4", "space_group": "Cmmm", "property": "shifts of the vibrations at Γ with pressure", "method": {"name": "harmonic modes at Γ, from force constants by displacements in r²SCAN+U, in cells with 2% less and more volume, with the shape and atoms relaxed, in the same magnetic order", "program": "The DFT code, with our own scripts for the modes and their slopes", "known_error": "We haven't tested a magnet's slopes against measurement, but in 14 insulators without moments, half of 62 measured slopes, all under 10 cm⁻¹ per GPa, were met within 0.4."}, "notes": ["A Grüneisen parameter is −d ln ν/d ln V, and a slope is that times the frequency over the bulk modulus, both at zero pressure and 0 K.", "Under 50 cm⁻¹ neither a Grüneisen parameter nor a slope counts as a value, since a small error in the forces can change them much.", "In our tests, two codes' Grüneisen parameters differed by up to 0.15 for lines above 170 cm⁻¹, and mostly by up to 0.4 for those from 90 to 150, and none under 90 was compared. For a line near 90 cm⁻¹ that pressure softens fast, they were −5.9 and −4.4.", "Polar modes are taken at their transverse frequencies.", "The remaining notes are on the crystal's structure and ground state.", "The gap in r²SCAN+U may be too narrow, but a U on Mo or W can also open a gap in a crystal that is really a metal.", "r²SCAN+U can choose the wrong magnetic order, or give one to a crystal that really has none.", "A U can give moments to a compound with one d electron that really has none, as it does the metal SrVO₃, and VO₂, whose ions really pair."], "caution": "Some of these results are doubtful; see the notes after them.", "structure": {"cell": {"a": 6.645, "b": 6.781, "c": 3.209}, "sites": [["In", "2a", 0, 0, 0], ["Mo", "2c", 0.5, 0, 0.5], ["O", "4h", 0.2156, 0, 0.5], ["O", "4i", 0, 0.3165, 0]], "relaxed_in": "r²SCAN+U (U = 2.7 eV on Mo)", "starting_structure": "a calculated one from the Alexandria database"}, "values": {"highest_mode_slope_cm-1_per_GPa": 5.5, "highest_mode_gruneisen_parameter": 1.42, "least_gruneisen_parameter_of_modes_from_50_cm-1": -6.5, "modes": [{"frequency_cm-1": 28, "symmetry": "B1u", "allowed_in": "infrared", "gruneisen_parameter": null, "slope_cm-1_per_GPa": null, "kinetic_energy_and_motion": "Mo 62%, In 28%"}, {"frequency_cm-1": 125, "symmetry": "B1g", "allowed_in": "Raman", "gruneisen_parameter": -6.5, "slope_cm-1_per_GPa": -4.0, "kinetic_energy_and_motion": "O 100%"}, {"frequency_cm-1": 177, "symmetry": "B3u", "allowed_in": "infrared", "gruneisen_parameter": 1.03, "slope_cm-1_per_GPa": 0.9, "kinetic_energy_and_motion": "O 58%, In 40%"}, {"frequency_cm-1": 224, "symmetry": "B2u", "allowed_in": "infrared", "gruneisen_parameter": 0.83, "slope_cm-1_per_GPa": 0.9, "kinetic_energy_and_motion": "O 56%, In 40%"}, {"frequency_cm-1": 277, "symmetry": "B2u", "allowed_in": "infrared", "gruneisen_parameter": 0.53, "slope_cm-1_per_GPa": 0.7, "kinetic_energy_and_motion": "Mo 49%, O 34%, In 17%"}, {"frequency_cm-1": 297, "symmetry": "B1u", "allowed_in": "infrared", "gruneisen_parameter": 2.92, "slope_cm-1_per_GPa": 4.2, "kinetic_energy_and_motion": "O 72%, In 26%; stretches Mo–O"}, {"frequency_cm-1": 338, "symmetry": "B3u", "allowed_in": "infrared", "gruneisen_parameter": 0.32, "slope_cm-1_per_GPa": 0.5, "kinetic_energy_and_motion": "Mo 53%, O 29%, In 18%"}, {"frequency_cm-1": 393, "symmetry": "B1g", "allowed_in": "Raman", "gruneisen_parameter": 0.14, "slope_cm-1_per_GPa": 0.3, "kinetic_energy_and_motion": "O 100%"}, {"frequency_cm-1": 420, "symmetry": "B2g", "allowed_in": "Raman", "gruneisen_parameter": 1.53, "slope_cm-1_per_GPa": 3.1, "kinetic_energy_and_motion": "O 100%"}, {"frequency_cm-1": 490, "symmetry": "B3g", "allowed_in": "Raman", "gruneisen_parameter": 1.58, "slope_cm-1_per_GPa": 3.8, "kinetic_energy_and_motion": "O 100%; stretches Mo–O"}, {"frequency_cm-1": 499, "symmetry": "B1u", "allowed_in": "infrared", "gruneisen_parameter": 1.64, "slope_cm-1_per_GPa": 4.0, "kinetic_energy_and_motion": "O 95%; stretches Mo–O"}, {"frequency_cm-1": 549, "symmetry": "B3u", "allowed_in": "infrared", "gruneisen_parameter": 2.18, "slope_cm-1_per_GPa": 5.8, "kinetic_energy_and_motion": "O 90%; stretches Mo–O"}, {"frequency_cm-1": 577, "symmetry": "B2u", "allowed_in": "infrared", "gruneisen_parameter": 2.04, "slope_cm-1_per_GPa": 5.8, "kinetic_energy_and_motion": "O 87%; stretches Mo–O"}, {"frequency_cm-1": 582, "symmetry": "Ag", "allowed_in": "Raman", "gruneisen_parameter": 2.05, "slope_cm-1_per_GPa": 5.8, "kinetic_energy_and_motion": "O 100%; stretches Mo–O"}, {"frequency_cm-1": 801, "symmetry": "Ag", "allowed_in": "Raman", "gruneisen_parameter": 1.42, "slope_cm-1_per_GPa": 5.5, "kinetic_energy_and_motion": "O 100%; stretches Mo–O"}], "bulk_modulus_GPa": 205, "percent_change_of_axes_for_1_percent_of_volume": {"a": 0.33, "b": 0.47, "c": 0.2}}, "ground_state": {"method": "r²SCAN+U", "program": "dft", "energy_above_hull_meV_per_atom": 8, "magnetic_order": "ferromagnetic", "kind_of_order_is_decided_in_this_method": false}, "notes_on_the_results": {"notes": ["Those differ slightly, which adds to the error of any difference between the runs, and can by itself fail a check.", "The line at 28 cm⁻¹ would turn imaginary within the range of volume, so its slope holds only close to the relaxed crystal.", "In its harmonic spectrum, by frozen waves, a mode at Γ or on the zone's boundary is too soft, beside the calculation's noise, to be sure of its frequency or that it's real.", "The remaining notes are on the crystal's structure and ground state.", "The magnetic order is undecided, since the lowest states are too close to rank with confidence.", "The gap depends on the order: in r²SCAN+U and on the same k-points, another state, with opposed spins and no net moment, has a gap that is 0.22 eV wider.", "A U works against bonds between atoms of Mo or W, and favours moments in their place. In this crystal, atoms of Mo or W have moments, and their polyhedra share edges or faces. Not all such neighbours really bond. But if these do, their moments, their couplings and the gap may be false, and a form with shorter bonds may be more stable. An oxide may also seem much more stable than it is: of 36 with such moments, the U lowered the energy above the hull in 28, and by over 100 meV per atom in 11."]}, "run_times": {"this_property": ["r²SCAN+U relaxation in a fixed cell, 6 runs (6 atoms, 512 k-points, spin-polarised): from 9 s (1 step) to 18 s (4 steps) on 16 vCPUs (AMD EPYC), summing to 70 s.", "r²SCAN+U finite-difference Γ-point phonons with their ground state, 2 runs (6 atoms, 192 k-points, spin-polarised): 34 to 37 s each on 16 vCPUs (AMD EPYC).", "r²SCAN+U finite-difference Γ-point phonons with their ground state (6 atoms, 192 k-points, spin-polarised): 56 s on 16 vCPUs (AMD EPYC).", "Together these used 53 vCPU-minutes."]}}